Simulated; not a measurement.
{"formula": "ZrCo3Si2", "space_group": "C2/m", "property": "altermagnetism and spin splitting", "method": {"name": "r²SCAN", "program": "dft", "known_error": "Its classing of a given order agreed with a second analysis for all 137 antiferromagnets in our tests, so it is as sure as the calculated order and structure."}, "notes": ["The remaining notes are on the crystal's structure and ground state.", "r²SCAN puts the magnetic metals Cr, Fe and Co too low in energy beside many of their compounds, so one that has been made can seem unstable, most of all where that element is among its competing phases.", "r²SCAN can give a metal moments that are too large, or that the real one lacks, and can choose the wrong order."], "caution": "The crystal's structure or ground state is in some doubt; see the notes after the results.", "values": {"is_altermagnet": false, "largest_spin_moment_within_a_sphere_μB": 0.99}, "structure": {"cell": {"a": 14.822, "b": 3.672, "c": 8.925, "beta": 108.1}, "sites": [["Zr", "2a", 0, 0, 0], ["Zr", "4i", 0.1548, 0, 0.6933], ["Co", "2d", 0, 0.5, 0.5], ["Co", "4i", 0.046, 0, 0.3343], ["Co", "4i", 0.2145, 0, 0.3939], ["Co", "4i", 0.3213, 0, 0.0283], ["Co", "4i", 0.3788, 0, 0.8046], ["Si", "4i", 0.2014, 0, 0.1358], ["Si", "4i", 0.3615, 0, 0.548], ["Si", "4i", 0.4644, 0, 0.2236]], "relaxed_in": "r²SCAN", "starting_structure": "a calculated one from the Alexandria database"}, "ground_state": {"method": "r²SCAN", "program": "dft", "energy_above_hull_meV_per_atom": 27, "magnetic_order": "antiferromagnetic"}, "notes_on_the_results": {"notes": ["In the calculated order, spins are parallel out to 2.40 Å, and opposed in half of the Co4–Co4 pairs at 2.73 Å and in all at 3.67 Å. That leaves out the Co atoms with smaller moments. An element's sites are numbered as they come in the structure. The real crystal's pattern can be another.", "It isn't an altermagnet, since a translation takes one spin's atoms to the other's, which makes the two spins' bands the same at every k-point. None of the orders that were searched is one.", "The remaining notes are on the crystal's structure and ground state.", "In its magnetic order, a distortion shifts atoms by up to 0.01 Å, which is averaged out in the structure that is given."]}}